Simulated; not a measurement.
{"formula": "C8H7NO6", "space_group": "P2_1/m", "property": "refractive index and optical absorption", "method": {"name": "r²SCAN+rVV10 by independent particles, moved to HSE06's gap, without excitons, local fields, phonons or spin–orbit coupling", "program": "dft", "known_error": "In our tests on three crystals of molecules or rare-gas atoms the refractive index was 6 to 9% too high, partly because their relaxed cells are denser than the measured ones."}, "notes": ["Local fields, which are strong in a molecule or a molecular ion, would lower the index most along its bonds, and can halve the birefringence, though they hardly changed a carbonate's.", "The onsets rest on HSE06's gap, which is too narrow in such crystals, and leave out excitons, which lower a real edge and so take back much of that error, or reverse it. In our two tests, that gap lay 0.3 and 0.4 eV above the measured edge of absorption.", "Coordinates of k are in the reciprocal axes of the conventional cell.", "The remaining notes are on the crystal's structure and ground state.", "In a crystal of molecules, the gap in r²SCAN+rVV10 was typically 35 to 45% narrower than by G₀W₀ in our tests."], "structure": {"cell": {"a": 8.412, "b": 5.686, "c": 8.686, "beta": 101.04}, "sites": [["C", "2e", 0.0133, 0.25, 0.2296], ["C", "2e", 0.2417, 0.25, 0.8328], ["C", "2e", 0.4067, 0.25, 0.7939], ["C", "2e", 0.4288, 0.25, 0.6387], ["C", "2e", 0.5411, 0.25, 0.9134], ["C", "2e", 0.5846, 0.25, 0.6081], ["C", "2e", 0.7153, 0.25, 0.7321], ["C", "2e", 0.8646, 0.25, 0.3099], ["H", "2e", 0.0189, 0.25, 0.4994], ["H", "2e", 0.1307, 0.25, 0.0137], ["H", "2e", 0.3242, 0.25, 0.5435], ["H", "2e", 0.535, 0.25, 0.0362], ["H", "2e", 0.6067, 0.25, 0.4893], ["H", "2e", 0.7909, 0.25, 0.9712], ["H", "2e", 0.8402, 0.25, 0.7181], ["O", "2e", 0.1185, 0.25, 0.7312], ["O", "2e", 0.1478, 0.25, 0.3167], ["O", "2e", 0.2449, 0.25, 0.9836], ["O", "2e", 0.7253, 0.25, 0.2398], ["O", "2e", 0.9008, 0.25, 0.4643], ["O", "2e", 0.981, 0.25, 0.0805], ["N", "2e", 0.6897, 0.25, 0.8795]], "relaxed_in": "r²SCAN+rVV10", "starting_structure": "a measured one from the Crystallography Open Database"}, "values": {"refractive_index_at_long_wavelengths": 1.69, "electronic_permittivity": 2.87, "refractive_index_at_589_nm": 1.72, "refractive_index_at_589_nm_by_polarisation": {"along b": 1.47, "at 29° from c": 1.79, "at 40° from a": 1.89}, "birefringence_at_long_wavelengths": 0.393, "birefringence_at_589_nm": 0.424, "abbe_number": 31, "onset_of_direct_absorption_at_1_per_μm_eV": 4.48, "onset_above_band_gap_eV": 0.24, "onset_of_direct_absorption_at_10_per_μm_eV": 5.27, "direct_absorption_at_589_nm_per_μm": 0, "efficiency_of_an_ideal_solar_cell_0.5_μm_thick_by_direct_absorption_percent": 0.0}, "ground_state": {"method": "r²SCAN+rVV10", "program": "dft", "energy_above_hull_meV_per_atom": 172, "magnetic_order": "none"}, "notes_on_the_results": {"notes": ["Every transition is moved up by 1.27 eV, which makes the least direct gap 4.29 eV, as in HSE06. The band gap in HSE06 is 4.23 eV, and without phonons nothing is absorbed between the two.", "The transition across r²SCAN+rVV10's least direct gap, at the zone-boundary point k = (0.5, 0, −0.5), is forbidden or nearly so: its Kane energy 2|p|²/m is under 0.01 eV. The first transition at that point whose mean Kane energy is 1 eV or more lies 0.95 eV higher.", "Some polarisation reaches 1 per μm at 4.42 eV, and at 4.54 eV all of them do, a spread of 0.11 eV. The first polarisation lies along b and the last nearly perpendicular to the ab plane, 90° apart.", "Up to 11 eV, the mean ε₂, smoothed by 0.1 eV, has 6 peaks, of which the lowest in energy and the most prominent are 0.27 at 4.6 eV, 3.6 at 5.9 eV, 3.7 at 6.9 eV and 1.7 at 9.3 eV.", "The remaining notes are on the crystal's structure and ground state.", "Its volume ends 7% smaller than in the measured structure from which it began. The calculation leaves out thermal and zero-point expansion."]}, "run_times": {"this_property": ["HSE06 single point with band energies (44 atoms, 24 k-points, bands at 4 k-points): 29 s on 16 vCPUs (AMD EPYC).", "r²SCAN+rVV10 single point with independent-particle optics (44 atoms, 48 k-points, 24-point k-mesh for the optics, 182 bands, k·p interpolation between the k-points): 25 s on 16 vCPUs (AMD EPYC).", "r²SCAN+rVV10 single point with independent-particle optics (44 atoms, 48 k-points, 1 k-point for the optics, 61 empty bands): 20 s on 16 vCPUs (AMD EPYC).", "Together these used 20 vCPU-minutes."]}}